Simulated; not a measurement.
{"formula": "CuAlOTe", "space_group": "P4/nmm", "property": "Bader charges", "method": {"name": "r²SCAN, with Bader's analysis of the density", "program": "our DFT code", "known_error": "In our tests on over 100 crystals, our DFT code's and VASP's mean charges of an element differed by 0.01 e in the median, and by about 0.3 e at most, in perchlorates, where our DFT code's match a calculation with all the electrons."}, "notes": ["A Bader charge is not an oxidation state: in a salt it's usually smaller, and in an alloy it also counts how the atoms share the space.", "Our own script averages the atoms' charges, and gives any maximum of the density on a bond between two like atoms of a non-metal or metalloid to those atoms.", "Electrons between the atoms, as in an electride, count as an atom's unless the density has a maximum there.", "The values leave out spin–orbit coupling."], "structure": {"origin_choice": 2, "cell": {"a": 3.589, "c": 9.859}, "sites": [["Cu", "2a", 0.75, 0.25, 0], ["Al", "2c", 0.25, 0.25, 0.4225], ["O", "2b", 0.75, 0.25, 0.5], ["Te", "2c", 0.25, 0.25, 0.8072]], "relaxed_in": "r²SCAN", "starting_structure": "a calculated one from the Open Quantum Materials Database"}, "values": {"mean_charges_e": {"Cu": 0.15, "Al": 2.05, "O": -1.78, "Te": -0.42}, "mean_basin_volumes_Å3": {"Cu": 12.6, "Al": 8.3, "O": 13.7, "Te": 29.0}}, "ground_state": {"method": "r²SCAN", "program": "our DFT code", "energy_above_hull_meV_per_atom": 461, "magnetic_order": "antiferromagnetic", "kind_of_order_is_decided_in_this_method": false}, "notes_on_the_results": {"notes": ["The remaining notes are on the crystal's structure and ground state.", "The magnetic order is undecided, since the lowest states are too close to rank with confidence. Each spin is spread over several atoms or lies between them. The spin density's absolute value adds up to 0.52 μB per formula unit, and the moments within atomic spheres, without their signs, to 0.10. The state that counts as parallel spins has a net moment of 0.46 μB per formula unit. DFT often gives a metal weak moments that the real one lacks, so this one's may not be real."]}, "run_times": {"this_property": ["Our DFT code, r²SCAN single point with Bader charges (16 atoms, 392 k-points, spin-polarised): 2.7 min on 4 vCPUs (Intel Xeon)."]}}